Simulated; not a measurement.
{"formula": "LiSrBrCl2", "space_group": "P2_1/m", "property": "relaxed structure and formation energy", "method": {"name": "r²SCAN+rVV10", "program": "dft"}, "notes": ["A learned potential took the relaxation's first steps, and DFT finished it. No distortion of lower symmetry was looked for, except any that an order of spins or orbitals brings, so the crystal may be unstable against one.", "The hull is built from a list of measured and predicted phases of these elements, in the same method. Most of those were relaxed by a learned potential and then loosely by DFT, which in a few left the potential's cell as it was.", "A label such as Cl1 counts that element's sites, in the structure's order.", "The formation energy is relative to bcc Li, fcc Sr (ferromagnetic in r²SCAN+rVV10, unlike the real metal; the moments lower that metal by about 8 meV per Sr atom), solid Br₂ and Cl₂ molecules.", "Our list of phases has no other structure of this formula, so none was compared.", "The gap of a halide in r²SCAN+rVV10 is typically 25 to 35% too narrow, by our tests."], "values": {"formation_energy_eV_per_atom": -2.396, "energy_above_hull_meV_per_atom": 81, "cohesive_energy_eV_per_atom": 3.93, "band_gap_eV": 5.67, "gap_is_direct": false, "least_direct_gap_eV": 5.85, "density_g_per_cm3": 2.95, "volume_Å3_per_atom": 27.61, "magnetic_order": "none", "dimensions_of_bonding": 3, "is_polar": false, "nearest_neighbours_Å": {"Li–Cl": 2.45, "Li–Br": 2.61, "Sr–Cl": 2.91}, "neighbours": {"Li": "4 Cl (2 at 2.45, 1 at 2.47 and 1 at 2.59 Å) and 1 Br at 2.61 Å [distorted LiCl₄Br trigonal bipyramid]", "Sr": "4 Cl (2 at 2.91 and 2 at 2.97 Å) and 3 Br (1 at 3.10 and 2 at 3.15 Å)", "Br": "1 Li at 2.61 Å and 3 Sr (1 at 3.10 and 2 at 3.15 Å)", "Cl1": "1 Li at 2.59 Å and 3 Sr (1 at 2.91 and 2 at 2.97 Å)", "Cl2": "3 Li (2 at 2.45 and 1 at 2.47 Å) and 1 Sr at 2.91 Å"}, "shortest_distances_of_other_pairs_Å": {"Li–Li": 3.55, "Li–Sr": 3.96}, "lowest_mixture_of_other_formulas": [{"formula": "SrBrCl", "space_group": "Pnma", "share_of_atoms": 0.6, "formation_energy_eV_per_atom": -2.713, "structure_is_from": "our own calculations"}, {"formula": "LiCl", "space_group": "Fm-3m", "share_of_atoms": 0.4, "formation_energy_eV_per_atom": -2.126, "structure_is_from": "the Materials Project"}], "energy_above_that_mixture_meV_per_atom": 81}, "structure": {"cell": {"a": 7.608, "b": 4.865, "c": 7.7, "beta": 104.33}, "sites": [["Li", "2e", 0.0016, 0.25, 0.1682], ["Sr", "2e", 0.5737, 0.25, 0.7524], ["Br", "2e", 0.6579, 0.25, 0.1677], ["Cl", "2e", 0.3072, 0.25, 0.4082], ["Cl", "2e", 0.9678, 0.25, 0.8413]], "relaxed_in": "r²SCAN+rVV10", "before_relaxation": {"source": "a calculated one from the Alexandria database", "space_group": "P2_1/m", "cell": {"a": 7.826, "b": 4.887, "c": 8.033, "beta": 105.02}, "sites": [["Li", "2e", 0.002, 0.25, 0.1602], ["Sr", "2e", 0.562, 0.25, 0.7508], ["Br", "2e", 0.6615, 0.25, 0.1602], ["Cl", "2e", 0.3195, 0.25, 0.4024], ["Cl", "2e", 0.9503, 0.25, 0.8431]]}}, "notes_on_the_results": {"notes": ["Through its 1 Br and 4 Cl, Li shares edges with 2 Li and 3 Sr, and corners with 2 Li (Li–Cl–Li 168°) and 3 Sr. Through its 3 Br and 4 Cl, Sr shares edges with 3 Li and 6 Sr, and corners with 3 Li.", "No moments survive from a start with parallel spins.", "The band gap is indirect, from the zone-boundary point k = (0.5, 0, −0.5) to Γ. The least direct gap lies at Γ. Here k is in the reciprocal axes of the conventional cell."], "on_the_method": {"known_error": "On compounds with a large volume per atom in our tests, it missed measured formation enthalpies by 0.06 eV per atom and volumes by 1.7% on average. Its competing phases and elements may have used any of our builds. Put on one zero, their energies agreed within 0.13 meV per atom in nine of ten, but about one magnetic run in fifty ended in another state."}}, "run_times": {"relaxation_and_ground_state": ["The learned potential PET-MAD, first guess at the structure, which DFT may not use (10 atoms): 21 s on 4 vCPUs (AMD EPYC).", "r²SCAN+rVV10 single point, 2 runs (10 atoms): 12 s (32 k-points, spin-polarised) and 19 s (128 k-points) on 4 vCPUs (Intel Xeon).", "r²SCAN+rVV10 relaxation (10 atoms, 32 k-points, 6 steps): 8 s on 16 vCPUs (Intel Xeon).", "r²SCAN+rVV10 single point with band energies (10 atoms, 32 k-points, bands at 100 k-points): 8 s on 16 vCPUs (Intel Xeon).", "r²SCAN+rVV10 single point with band energies, 2 runs (10 atoms, 32 k-points): 9 s (bands at 10 k-points) and 12 s (bands at 20 k-points) on 4 vCPUs (Intel Xeon).", "Together these used 9.1 vCPU-minutes."]}}